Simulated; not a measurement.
{"material": "amorphous Si₇₃Al₁₅Sr₁₂ oxide", "nominal_atomic_percent": {"Al": 5.35, "O": 64.35, "Si": 26.02, "Sr": 4.28}, "how_its_cells_were_made": "The learned potential PET-MAD-S 1.6 cooled 6 melts of about 100 atoms (starting temperature 4100 to 4500 K) at 91 to 98 K/ps, with its pressure corrected to DFT's, to 45% of their starting temperature, and then to 300 K in a few ps. VASP, in r²SCAN+rVV10 without spin, then relaxed each glass's atoms and volume at 0 K. Springs kept the hot anions from pairing. So fast a quench leaves more disorder than a real glass has, and the composition may really crystallise or unmix.", "cells": 6, "density": {"method": "The volume that VASP's r²SCAN+rVV10 gave after the learned potential's quench.", "known_error": "It was 4% from the measured density (root mean square) in 45 oxide glasses and dense films.", "g_per_cm3": 2.71}, "thermal_conductivity": {"method": "Calculated by the harmonic theory of Allen and Feldman, in r²SCAN+rVV10 without spin, by our plane-wave PAW DFT code. That relaxed each cell's atoms again at its volume, to 0.003 eV/Å, and found its force constants by perturbation theory, at 500 eV and Γ. They were interpolated to 4×4×4 wavevectors, with the long-ranged forces of the Born charges. A mode's diffusivity sums its couplings to the others by the heat flux, and we gave that sum's delta function a Gaussian's standard deviation of 1.4 to 1.5 meV, which is four spacings of the lower half of the modes. The modes have Bose–Einstein statistics, and the structure is frozen at every temperature. Anharmonicity, the long free paths of sound waves, any electrons' heat and a film's interfaces are left out.", "known_error": "It usually reads low, and it failed its check on films. For about 55 bulk oxide glasses at room temperature, it gave a median 0.8 of the measured value, and 0.65 to 1.1 for eight in ten. About a quarter of those were measured as diffusivities, which we multiplied by our own heat capacities. For 19 oxide and nitride films the median was 0.8 too, but that range was 0.5 to 1.6, and it predicted the changes between one laboratory's films no better than assuming none. In–Zn and In–Ga–Zn oxides read 0.45 to 0.75, and no oxide of Hf or Zr could be checked. Other temperatures are nearly unchecked, and the cold values can be much lower still, as Si₃N₄'s was at 100 K.", "numerical_tests": "In tests on three to fourteen oxide cells each, other k-points, a higher cutoff or HSE06 moved the value at 300 K by under 2%. Twice the atoms moved Al₂O₃'s by 2%, and SiO₂'s by −1 ± 8%. VASP's force constants, with our own sum, agreed within 3% in two cells.", "at_300_k_w_per_m_k": 0.887, "its_standard_error_over_the_cells": 0.03, "by_cell_at_300_k_w_per_m_k": {"1": 0.929, "2": 0.784, "3": 0.826, "4": 0.937, "5": 0.899, "6": 0.945}, "thermal_diffusivity_at_300_k_mm2_per_s": 0.484, "by_temperature_w_per_m_k": {"100 K": 0.438, "150 K": 0.61, "200 K": 0.732, "250 K": 0.82, "300 K": 0.887, "400 K": 0.978, "500 K": 1.04, "600 K": 1.07}}, "minimum_thermal_conductivity": {"method": "Cahill and Pohl's formula, for comparison, with the speeds of sound from Voigt's averages of VASP's r²SCAN+rVV10 elastic constants. For those a learned potential proposed how the ions follow a strain.", "known_error": "For about 75 oxides and nitrides, the value at 300 K was a median 1.0 times the measured one, and 0.7 to 1.6 for eight in ten. Such cells' Young's moduli average about a fifth under the measured ones, so the speeds are probably a tenth low.", "longitudinal_and_transverse_speeds_km_per_s": [5.57, 3.35], "at_300_k_w_per_m_k": 1.0, "at_high_temperature_w_per_m_k": 1.2}, "thermodynamics": {"method": "Our harmonic sums over the same r²SCAN+rVV10 modes of our DFT code, at constant volume.", "known_error": "They weren't checked against measurements. They leave out anharmonicity, expansion, the glass transition and the configurational entropy.", "heat_capacity_j_per_g_k": {"100 K": 0.257, "150 K": 0.393, "200 K": 0.505, "250 K": 0.598, "300 K": 0.676, "400 K": 0.794, "500 K": 0.873, "600 K": 0.927}, "vibrational_entropy_at_300_k_j_per_k_and_mole_of_atoms": 15.4, "zero_point_energy_mev_per_atom": 97.9}, "vibrations": {"method": "Our sums over the same harmonic r²SCAN+rVV10 modes and Allen–Feldman diffusivities of our DFT code, with the cells pooled. A participation ratio is 1 where all atoms share a mode's energy equally.", "known_error": "They weren't checked against measurements. In four cells of various glasses, VASP's wavenumbers agreed within about 5 cm⁻¹ (root mean square). So small a cell describes the lowest band poorly, and overstates a localised mode's participation ratio.", "columns": ["per cent of the modes", "their mean diffusivity in mm²/s", "per cent of the conductivity at 300 K", "their mean participation ratio at Γ", "per cent of the infrared intensity at Γ, by the Born charges of every cell"], "by_wavenumber_per_cm": {"0 to 100": [7.3, 0.739, 17.9, 0.25, 0.5], "100 to 200": [13.1, 0.65, 27.2, 0.42, 1.3], "200 to 300": [12.1, 0.558, 20.0, 0.47, 1.6], "300 to 400": [12.7, 0.448, 15.1, 0.47, 4.7], "400 to 500": [11.7, 0.333, 9.1, 0.45, 10.9], "500 to 600": [5.8, 0.277, 3.1, 0.38, 3.8], "600 to 700": [5.4, 0.33, 2.8, 0.34, 3.8], "700 to 800": [7.2, 0.255, 2.3, 0.29, 6.2], "800 to 900": [4.0, 0.121, 0.5, 0.17, 6.0], "900 to 1000": [5.0, 0.117, 0.4, 0.12, 19.1], "1000 to 1100": [7.9, 0.195, 0.9, 0.19, 26.8], "1100 to 1200": [6.2, 0.253, 0.7, 0.17, 12.6], "1200 to 1300": [1.4, 0.258, 0.1, 0.07, 2.6]}}, "dielectric_response": {"method": "Perturbation theory in r²SCAN+rVV10 by our DFT code, on a shifted 2×2×2 mesh, with the ions' part from the harmonic modes at Γ. One soft mode can dominate that part in a cell, so these are medians over every cell.", "known_error": "These weren't themselves checked against measurements. In 356 oxide cells both constants were a median 2% above those of a method in VASP, whose static constant erred by about 25% against measured oxides. That one was 1.6 to 1.8 times too high for five of nine films with much La or Zr, and only 0.4 to 0.6 of the four highest measured constants, those of Nb₂O₅, SrTa₂O₆, LaLuO₃ and a bismuth borate.", "electronic_dielectric_constant": 2.37, "static_dielectric_constant": 5.77, "mean_born_charges_e": {"Al": 2.66, "O": -1.68, "Si": 3.19, "Sr": 2.43}}, "run_times": ["r²SCAN+rVV10 relaxation, perturbation theory with a field and Allen–Feldman sums in our DFT code, 6 runs (98 to 101 atoms): 379 to 567 s each on 16 vCPUs (AMD EPYC)."]}